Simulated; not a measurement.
{"formula": "Mg5Se4S", "space_group": "Immm", "property": "point defect", "of": {"defect": "F on Se's site", "site": ["Se", "4j", 0.5, 0, 0.302]}, "method": {"name": "r²SCAN supercell at one k-point, searched from several starting structures in PBEsol, corrected for its size, and set against HSE06's band edges", "program": "VASP 6.6.1, with our DFT code for the band edges and the permittivity, and pydefect 0.10.1 for the correction"}, "notes": ["Charges from +1 to −1 were calculated, in a supercell of 60 atoms whose images lie 11.5 Å apart. There, at one mean-value k-point, away from Γ, VASP relaxed twelve defect structures with PBEsol, and then, with r²SCAN, the best at each charge that the defect held. A relaxation stops, often at its first step in the second functional, once it is predicted to gain under 4 meV more in the first or 8 meV in the second, and that gain is counted. One that runs out of steps may have up to 50 meV left. The size correction (after Kumagai and Oba) uses a static permittivity of 16.7 to 18.6 by axis. Of two sites it is on the one that is lowest at a charge of +1, by 0.09 eV in PBEsol. Its other charges were started only there, and on another site its levels may differ.", "Aligned by the mean electrostatic potential, HSE06's valence-band top lies 0.33 eV below r²SCAN's, and its conduction-band bottom 0.10 eV below r²SCAN's, whose gap is 2.47 eV with the supercell's settings. Unless it is said below, a deep level stays put while those edges move, so its depth changes by that edge's shift.", "The remaining notes are on the crystal's structure and ground state.", "The gap in r²SCAN is typically 20 to 30% too narrow, by our tests."], "caution": "Some of these results are doubtful; see the notes after them.", "structure": {"cell": {"a": 3.83, "b": 5.422, "c": 19.167}, "sites": [["Mg", "2a", 0, 0, 0], ["Mg", "4i", 0, 0, 0.2016], ["Mg", "4i", 0, 0, 0.4055], ["Se", "4j", 0.5, 0, 0.0991], ["Se", "4j", 0.5, 0, 0.302], ["S", "2d", 0.5, 0, 0.5]], "relaxed_in": "r²SCAN", "starting_structure": "a calculated one from the Alexandria database"}, "values": {"host_band_gap_eV": 2.69, "stable_charges": [1, 0], "transition_levels": [{"charges": "+1/0", "above_valence_band_eV": 2.68, "below_conduction_band_eV": 0.01, "kind": "shallow donor"}], "formation_energy_with_fermi_level_at_valence_band_top_eV": {"+1": -1.02, "0": 1.66, "-1": 4.99}, "formation_energy_with_fermi_level_in_mid_gap_eV": 0.33, "growth_for_these_energies": {"favours_the_defect": "most", "chemical_potentials_from_elements_at_0_K_eV": {"F": -5.75, "Se": -2.95}, "in_equilibrium_with": ["the phases into which the crystal would decompose, in its place", "elemental Mg", "solid MgSe from the Materials Project", "solid MgF₂ from the Materials Project"]}}, "ground_state": {"method": "r²SCAN", "program": "our DFT code", "energy_above_hull_meV_per_atom": 17, "magnetic_order": "none"}, "notes_on_the_results": {"notes": ["The level (+1/0) is shallow: no deeper state of its electron was found by a search that began in PBEsol, and a hydrogen-like model with a calculated band mass of 0.32 free-electron masses binds it by roughly 0.014 eV. No negative state was found to be stable in the gap (though the crossing (+1/−1) lies only 0.31 eV inside the conduction band).", "At a charge of +1, it has 3 Mg at 2.13 to 2.19 Å, where Se had 6 Mg at 2.71 to 2.76 Å (of which 3 Mg are now 3.47 to 3.58 Å away), and lies 0.8 Å off the site.", "At a charge of −1 it or the atoms near it can rearrange, but the best such structure that was found misses being stable by 0.63 eV where it comes nearest: it has 3 Mg at 2.07 Å, where Se had 6 Mg at 2.71 to 2.76 Å (of which 3 Mg are now 3.29 to 3.36 Å away), and lies 1.2 Å off the site.", "These energies put the crystal 17 meV per atom above its competing phases of other formulas, which is within the functional's error, so it is taken as level with them, which narrows the chemical potentials' range or fixes them.", "F₂ is taken as no richer than at 1000 K and 1 bar, and all else is at 0 K. With the Fermi level less than 1.02 eV above the valence-band top its energy is below zero, so it would form until it had pushed the Fermi level back.", "Only the nearest neighbours are listed, so longer bonds may be left out. HSE06 often makes so wide a gap too narrow, by a few tenths of an eV or, in the widest, by over 2 eV, so levels may lie further from one edge or both than is given, and one just inside the true gap may be missed. The edges' error also passes into the formation energies of charged states, and of those with a shallow or localised carrier."], "on_the_method": {"known_error": "Twenty donors' levels were 0.15 eV from measured ones on average, but the seven deeper than 0.1 eV were 0.4 off and the worst 1.4; formation energies were 0.5 eV off for Schottky and Frenkel pairs, nearly all in halides, and a like calculation of neutral oxygen vacancies was 0.8 eV off."}}, "run_times": {"this_property": ["Our DFT code, r²SCAN single point (10 atoms, 48 k-points): 8 s on 4 vCPUs (AMD EPYC).", "Our DFT code, HSE06 single point with band energies (10 atoms, 64 k-points, bands at 1 k-point): 61 s on 16 vCPUs (AMD EPYC).", "Our DFT code, r²SCAN single point with band energies (10 atoms, 144 k-points, bands at 4 k-points): 11 s on 4 vCPUs (AMD EPYC).", "Our DFT code, r²SCAN DFPT Γ-point phonons, permittivity and Born charges with their ground state (10 atoms, 80 k-points, further k-points of its own for the field's response): 34 s on 16 vCPUs (AMD EPYC).", "pydefect, finite-size charge corrections, 11 runs: 2 to 3 s each on 4 vCPUs (AMD EPYC), summing to 23 s.", "Its runs, timed or not, include those on the perfect crystal, and any on an element, but not those behind its hull of competing phases."]}}